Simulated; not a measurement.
{"formula": "Rh5GeSi2", "space_group": "Pbam", "property": "relaxed structure and formation energy", "method": {"name": "r²SCAN", "program": "dft", "known_error": "On alloys and other crystals with few anions or none in our tests, it missed measured formation enthalpies by 0.05 eV per atom and volumes by 1.5% on average. Its competing phases and elements may have used any of our builds. Put on one zero, their energies agreed within 0.13 meV per atom in nine of ten, but about one magnetic run in fifty ended in another state."}, "notes": ["A learned potential took the relaxation's first steps, and DFT finished it. No distortion of lower symmetry was looked for, except any that an order of spins or orbitals brings, so the crystal may be unstable against one.", "The hull is built from a list of measured and predicted phases of these elements, in the same method. Most of those were relaxed by a learned potential and then loosely by DFT, which in a few left the potential's cell as it was.", "In our tests the cohesive energies of 22 transition metals missed by 0.4 eV per atom on average, and a compound carries its elements' errors in proportion.", "The states at the Fermi level are averaged over about 0.1 eV.", "A label such as Rh1 counts that element's sites, in the structure's order.", "The formation energy is relative to fcc Rh, diamond Ge and diamond Si.", "Our list of phases has no other structure of this formula, so none was compared."], "structure": {"cell": {"a": 5.393, "b": 10.442, "c": 3.873}, "sites": [["Rh", "2a", 0, 0, 0], ["Rh", "4g", 0.1681, 0.2868, 0], ["Rh", "4h", 0.1668, 0.6123, 0.5], ["Ge", "2c", 0, 0.5, 0], ["Si", "4h", 0.0865, 0.8415, 0.5]], "relaxed_in": "r²SCAN", "before_relaxation": {"source": "a calculated one, made by putting other elements into a structure from the Materials Project or the Crystallography Open Database and relaxing it with the learned potential PET-OMat", "space_group": "Pbam", "cell": {"a": 5.439, "b": 10.56, "c": 3.88}, "sites": [["Rh", "2a", 0, 0, 0], ["Rh", "4g", 0.1675, 0.2849, 0], ["Rh", "4h", 0.1664, 0.6128, 0.5], ["Ge", "2c", 0, 0.5, 0], ["Si", "4h", 0.0864, 0.8414, 0.5]]}}, "values": {"formation_energy_eV_per_atom": -0.652, "energy_above_hull_meV_per_atom": 60, "cohesive_energy_eV_per_atom": 5.7, "band_gap_eV": 0.0, "states_at_fermi_level_per_eV_per_atom": 0.53, "unenhanced_sommerfeld_coefficient_mJ_per_K2_per_mol_of_atoms": 1.25, "density_g_per_cm3": 9.8, "volume_Å3_per_atom": 13.63, "magnetic_order": "none", "dimensions_of_bonding": 3, "is_polar": false, "nearest_neighbours_Å": {"Rh–Si": 2.31, "Rh–Ge": 2.4}, "neighbours": {"Rh1": "4 Si at 2.59 Å, 2 Ge at 2.70 Å and 8 Rh (2 at 2.86, 4 at 2.89 and 2 at 3.13 Å)", "Rh2": "1 Ge at 2.40 Å, 4 Si (2 at 2.41 and 2 at 2.73 Å) and 8 Rh at 2.80 to 3.13 Å", "Rh3": "2 Si at 2.31 and 2.43 Å, 2 Ge at 2.44 Å and 7 Rh at 2.80 to 2.96 Å", "Ge": "8 Rh (2 at 2.40, 4 at 2.44 and 2 at 2.70 Å) [cube]", "Si": "8 Rh at 2.31 to 2.73 Å"}, "shortest_distances_of_other_pairs_Å": {"Si–Si": 3.31, "Ge–Si": 3.39, "Ge–Ge": 3.87}, "lowest_mixture_of_other_formulas": [{"formula": "Rh3Si2", "space_group": "P-3m1", "share_of_atoms": 0.625, "formation_energy_eV_per_atom": -0.858, "structure_is_from": "the Materials Project"}, {"formula": "Rh2Ge", "space_group": "Pnma", "share_of_atoms": 0.375, "formation_energy_eV_per_atom": -0.468, "structure_is_from": "the Materials Project"}], "energy_above_that_mixture_meV_per_atom": 60}, "notes_on_the_results": {"notes": ["No lower state came from starting with parallel or opposed spins."]}, "run_times": {"relaxation_and_ground_state": ["The learned potential PET-MAD, first guess at the structure, which DFT may not use (16 atoms): 12 s on 4 vCPUs (Intel Xeon).", "r²SCAN single point, 3 runs (16 atoms): from 15 s (140 k-points, light settings) to 31 s (48 k-points, spin-polarised) on 4 vCPUs (Intel Xeon), summing to 68 s.", "r²SCAN single point, 10 runs: from 6 s (16 atoms, 140 k-points, spin-polarised, light settings) to 31 s (32 atoms, 80 k-points, spin-polarised, light settings) on 16 vCPUs, summing to 2.5 min.", "r²SCAN relaxation (16 atoms, 180 k-points, 6 steps): 23 s on 16 vCPUs (Intel Xeon).", "r²SCAN single point with band energies (16 atoms, 210 k-points, bands at 202 k-points): 34 s on 16 vCPUs (Intel Xeon).", "Together these used 61 vCPU-minutes."]}}